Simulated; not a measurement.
{"formula": "Cs3RbHg2Cl8", "space_group": "P-3m1", "property": "relaxed structure and formation energy", "method": {"name": "r²SCAN+rVV10", "program": "dft"}, "notes": ["A learned potential took the relaxation's first steps, and DFT finished it. No distortion of lower symmetry was looked for, except any that an order of spins or orbitals brings, so the crystal may be unstable against one.", "The values with spin–orbit coupling rest on a further run, with no atom moved. All the others leave it out.", "The hull is built from a list of measured and predicted phases of these elements, in the same method. Most of those were relaxed by a learned potential and then loosely by DFT, which in a few left the potential's cell as it was.", "A label such as Cs1 counts that element's sites, in the structure's order.", "The formation energy is relative to bcc Cs, bcc Rb, solid Hg and Cl₂ molecules.", "Our list of phases has no other structure of this formula, so none was compared.", "The gap of a halide in r²SCAN+rVV10 is typically 25 to 35% too narrow, by our tests."], "values": {"formation_energy_eV_per_atom": -1.663, "energy_above_hull_meV_per_atom": 76, "cohesive_energy_eV_per_atom": 2.74, "band_gap_eV": 3.63, "gap_is_direct": true, "least_direct_gap_eV": 3.63, "density_g_per_cm3": 3.84, "volume_Å3_per_atom": 36.15, "magnetic_order": "none", "formation_energy_with_spin_orbit_eV_per_atom": -1.662, "band_gap_with_spin_orbit_eV": 3.57, "least_direct_gap_with_spin_orbit_eV": 3.57, "dimensions_of_bonding": 3, "is_polar": false, "nearest_neighbours_Å": {"Hg–Cl": 2.39, "Rb–Cl": 3.03, "Cs–Cl": 3.27}, "neighbours": {"Cs1": "6 Cl at 3.72 Å", "Cs2": "10 Cl (1 at 3.27, 3 at 3.71 and 6 at 3.96 Å)", "Rb": "6 Cl at 3.03 Å [RbCl₆ octahedron, angles 80 to 100°]", "Hg": "4 Cl (1 at 2.39 and 3 at 2.53 Å) [HgCl₄ tetrahedron, angles 95 to 121°]", "Cl1": "1 Hg at 2.39 Å and 1 Cs at 3.27 Å", "Cl2": "1 Hg at 2.53 Å, 1 Rb at 3.03 Å and 4 Cs (1 at 3.71, 1 at 3.72 and 2 at 3.96 Å)"}, "lowest_mixture_of_other_formulas": [{"formula": "CsHgCl3", "space_group": "P3_2", "share_of_atoms": 0.476, "formation_energy_eV_per_atom": -1.502, "structure_is_from": "the Materials Project"}, {"formula": "Cs3RbHgCl6", "space_group": "R-3c", "share_of_atoms": 0.436, "formation_energy_eV_per_atom": -1.959, "structure_is_from": "our own calculations"}, {"formula": "Rb4HgCl6", "space_group": "R-3c", "share_of_atoms": 0.087, "formation_energy_eV_per_atom": -1.927, "structure_is_by_analogy": true}], "energy_above_that_mixture_meV_per_atom": 76}, "structure": {"cell": {"a": 7.647, "c": 9.994}, "sites": [["Cs", "1a", 0, 0, 0], ["Cs", "2d", "1/3", "2/3", 0.4011], ["Rb", "1b", 0, 0, 0.5], ["Hg", "2d", "1/3", "2/3", 0.8349], ["Cl", "2d", "1/3", "2/3", 0.0736], ["Cl", "6i", 0.1699, 0.8301, 0.7032]], "relaxed_in": "r²SCAN+rVV10", "before_relaxation": {"source": "a calculated one from the Alexandria database", "space_group": "P-3m1", "cell": {"a": 8.125, "c": 10.012}, "sites": [["Cs", "1a", 0, 0, 0], ["Cs", "2d", "1/3", "2/3", 0.395], ["Rb", "1b", 0, 0, 0.5], ["Hg", "2d", "1/3", "2/3", 0.8211], ["Cl", "2d", "1/3", "2/3", 0.0633], ["Cl", "6i", 0.1733, 0.8267, 0.6968]]}}, "notes_on_the_results": {"notes": ["No moments survive from a start with parallel spins.", "The band gap is direct, at Γ."], "on_the_method": {"known_error": "On compounds with a large volume per atom in our tests, it missed measured formation enthalpies by 0.06 eV per atom and volumes by 1.7% on average. Its competing phases and elements may have used any of our builds. Put on one zero, their energies agreed within 0.13 meV per atom in nine of ten, but about one magnetic run in fifty ended in another state."}}, "run_times": {"relaxation_and_ground_state": ["The learned potential PET-MAD, first guess at the structure, which DFT may not use (14 atoms): 15 s on 4 vCPUs (AMD EPYC).", "r²SCAN+rVV10 single point, 2 runs (14 atoms, 18 k-points): 13 s and 21 s (spin-polarised) on 4 vCPUs (Intel Xeon).", "r²SCAN+rVV10 relaxation (14 atoms, 18 k-points, 8 steps): 52 s on 4 vCPUs (Intel Xeon).", "r²SCAN+rVV10 relaxation (14 atoms, 100 k-points, 2 steps): 11 s on 16 vCPUs (Intel Xeon).", "r²SCAN+rVV10 single point with band energies (14 atoms, 18 k-points, bands at 24 k-points): 10 s on 16 vCPUs (Intel Xeon).", "r²SCAN+rVV10 single point with band energies (14 atoms, 18 k-points, bands at 3 k-points): 12 s on 4 vCPUs (Intel Xeon).", "r²SCAN+rVV10+SOC single point with band energies (14 atoms, 18 k-points, bands at 9 k-points): 7 s on 16 vCPUs (AMD EPYC).", "Together these used 15 vCPU-minutes."]}}